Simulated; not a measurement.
{"formula": "Sc2MgRh4Ga", "space_group": "P4/mmm", "property": "electron–phonon coupling and superconductivity", "method": {"name": "Harmonic phonons and their coupling to the electrons by linear response in r²SCAN, without spin–orbit coupling, and then the isotropic Eliashberg equations, with an assumed μ* of 0.13, the conventional value (arXiv:cond-mat/9604124), which we take at the phonons' root mean square energy", "program": "dft", "known_error": "In our tests on 39 superconductors it gave 0.3 to 5.5 times the measured transition temperature, and typically 1.3 times, on 20 its λ was typically 1.5 times the value inferred from experiment, and a few metals that hardly superconduct, or don't, got transitions of up to 12 K."}, "notes": ["The mesh of phonons stands for a supercell 12 Å wide. The electrons' smearing of 0.4 eV, with which the phonons were calculated, can hide a weak charge-density wave. For the sums over the Fermi surface, the phonons and their coupling were interpolated onto a much denser mesh.", "A transition temperature of zero means that none was found down to 0.1 K."], "caution": "Some of these results are doubtful; see the notes after them.", "values": {"electron_phonon_coupling_lambda": 0.13, "lambda_by_the_element_that_moves": {"Sc": 0.03, "Mg": 0.01, "Rh": 0.08, "Ga": 0.02}, "three_lowest_branches_share_of_lambda_percent": 22, "most_strongly_coupled_share_of_the_zone_that_gives_half_of_lambda_percent": 41, "superconducting_temperature_K": 0.0, "superconducting_temperature_at_other_mu_star_K": {"0.10": 0, "0.16": 0}, "superconducting_temperature_anisotropic_K": 0.0, "sommerfeld_coefficient_with_phonon_enhancement_mJ_per_K2_per_mol_of_formula_units": 6.7, "states_of_both_spins_at_fermi_level_per_eV_per_atom": 0.31, "plasma_energy_eV": 4.4, "root_mean_square_fermi_speed_1e6_m_per_s": 0.61, "coupling_weighted_logarithmic_mean_phonon_energy_meV": 18, "coupling_weighted_root_mean_square_phonon_energy_meV": 22, "lambda_times_mean_square_phonon_energy_meV2": 62, "phonon_energy_below_which_half_of_lambda_lies_meV": 18, "highest_phonon_energy_meV": 43}, "structure": {"cell": {"a": 4.411, "c": 6.244}, "sites": [["Sc", "1a", 0, 0, 0], ["Sc", "1d", 0.5, 0.5, 0.5], ["Mg", "1b", 0, 0, 0.5], ["Rh", "4i", 0, 0.5, 0.244], ["Ga", "1c", 0.5, 0.5, 0]], "relaxed_in": "r²SCAN", "starting_structure": "a calculated one from the Open Quantum Materials Database"}, "ground_state": {"method": "r²SCAN", "program": "dft", "energy_above_hull_meV_per_atom": 0, "magnetic_order": "none"}, "notes_on_the_results": {"notes": ["With an eighth of the points on the mesh for the Fermi surface, λ comes out within 1%. The full mesh's density of states is within 3% of the converged one. The phonons' own mesh wasn't refined. At q = (0.5, 0, 0), q = (0.5, 0, 0.5), q = (0.5, 0.5, 0) and q = (0.5, 0.5, 0.5) in the reciprocal axes of the cell that is given, where a distortion would double the primitive cell, the phonons are merely interpolated, so an instability there could be missed."]}, "run_times": {"this_property": ["r²SCAN single point, 2 runs (8 atoms): 4 s (72 k-points) and 16 s (720 k-points) on 4 vCPUs (Intel Xeon).", "r²SCAN relaxation (8 atoms, 294 k-points, 2 steps): 6 s on 4 vCPUs (Intel Xeon).", "r²SCAN DFPT electron–phonon coupling with its ground state, Boltzmann resistivity and Eliashberg equations (8 atoms, 486 k-points, 18-point q-mesh, 9,216-point fine k- and q-mesh): 9.1 min on 60 vCPUs (Intel Xeon).", "Together these used 9.1 vCPU-hours."]}}